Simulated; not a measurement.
{"series": "O in place of N, in a stack of amorphous Ta₂O₅ between TiN(001) electrodes, by its depth", "what_changes": "its depth", "about": "These values are gathered from the members' own records, and the series may have further members that aren't given here. A pair of members is compared in the methods that have both. The methods disagree on it if two put it in opposite orders, each by more than any stated margin, and it's otherwise too close to tell if one is within that margin. Signs are counted likewise. A percentage is null where the mean size is within the margin. Agreement between methods doesn't show that they're right.", "quantities": [{"quantity": "the formation energy at the electrode's Fermi level, with atoms from their elements, in eV", "methods_and_checks": ["Plane-wave PAW DFT, with waves that fade out about a cutoff of 510 eV and end at 561, a shifted 2×2×1 k-mesh and 0.2 eV of Gaussian smearing, extrapolated to none. The meta-GGA r²SCAN relaxed all the atoms, and so did the screened hybrid HSE06 for a defect that was put over 3.5 Å into the oxide. The other values, with the meta-GGA LAK's and the GGA PBEsol's, are single points on r²SCAN's structures. Each functional's last run had a search for lower electronic states, and a free spin unless a note says otherwise. A hybrid gives the oxide the widest gap of these, and is the least suited to the metal. Against 10 measured barriers for electrons, in stacks with stoichiometric interfaces, HSE06 was 1.34 eV off on average (42% of their size), mostly too low. That failed our check, as it did no better between like cases than predicting no change. Against 8 measured barriers for electrons, in stacks with oxidised interfaces, HSE06 was 0.80 eV off on average (25% of their size), mostly too low. That failed our check, as it did no better between like cases than predicting no change. A defect's shift of the barrier had the measured sign in 9 of 9 cases in HSE06, as a median over sites, though 7 of those medians were under 0.1 eV. No formation energy or size of a shift was checked. The members also differ in their sites' own bonding. The cell is neutral, so any charge on the defect comes from the electrodes, whose Fermi level sets it. Every value is for this cell's 8.6 × 10¹³ defects per cm², with no correction to a lone defect. Inside the oxide that density favours smaller charges, lowers a positive defect's levels and raises a negative one's. No value has vibrations or temperature."], "members": [{"member": "4.2 Å inside the electrode from interface 1, where N55 had six Ti", "note": "In HSE06, LAK, r²SCAN and PBEsol the oxide's inner atoms hold a little charge at the Fermi level, in the tails of the electrode's states or in states of their own.", "HSE06": -1.6, "LAK": -1.79, "r²SCAN": -1.76, "PBEsol": -1.66}, {"member": "in the electrode's outer plane at interface 1, where N122 had five Ti and one Ta", "note": "In HSE06, LAK, r²SCAN and PBEsol the oxide's inner atoms hold a little charge at the Fermi level, in the tails of the electrode's states or in states of their own.", "HSE06": -1.66, "LAK": -1.69, "r²SCAN": -1.73, "PBEsol": -1.66}], "agreement": {"margin": 0.05, "all methods": {"on_each_member's_sign": {"agree": 2, "disagree": 0}, "on_each_pair's_order": {"agree": 0, "disagree": 1}}, "LAK against HSE06": {"on_each_member's_sign": {"agree": 2, "disagree": 0}, "on_each_pair's_order": {"agree": 0, "disagree": 1}, "mean_difference": -0.11, "mean_absolute_difference_as_percent_of_the_mean_size": 6.7, "mean_absolute_difference_in_changes_between_members_as_percent_of_their_mean_size": 266.7}, "r²SCAN against HSE06": {"on_each_member's_sign": {"agree": 2, "disagree": 0}, "on_each_pair's_order": {"agree": 0, "disagree": 0, "too_close_to_tell": 1}, "mean_difference": -0.115, "mean_absolute_difference_as_percent_of_the_mean_size": 7.1, "mean_absolute_difference_in_changes_between_members_as_percent_of_their_mean_size": 150.0}, "PBEsol against HSE06": {"on_each_member's_sign": {"agree": 2, "disagree": 0}, "on_each_pair's_order": {"agree": 0, "disagree": 0, "too_close_to_tell": 1}, "mean_difference": -0.03, "mean_absolute_difference_as_percent_of_the_mean_size": 1.8, "mean_absolute_difference_in_changes_between_members_as_percent_of_their_mean_size": 100.0}}}, {"quantity": "the shift of the electron barrier at the nearer interface, in eV", "methods_and_checks": ["Plane-wave PAW DFT, with waves that fade out about a cutoff of 510 eV and end at 561, a shifted 2×2×1 k-mesh and 0.2 eV of Gaussian smearing, extrapolated to none. The meta-GGA r²SCAN relaxed all the atoms, and so did the screened hybrid HSE06 for a defect that was put over 3.5 Å into the oxide. The other values, with the meta-GGA LAK's and the GGA PBEsol's, are single points on r²SCAN's structures. Each functional's last run had a search for lower electronic states, and a free spin unless a note says otherwise. A hybrid gives the oxide the widest gap of these, and is the least suited to the metal. Against 10 measured barriers for electrons, in stacks with stoichiometric interfaces, HSE06 was 1.34 eV off on average (42% of their size), mostly too low. That failed our check, as it did no better between like cases than predicting no change. Against 8 measured barriers for electrons, in stacks with oxidised interfaces, HSE06 was 0.80 eV off on average (25% of their size), mostly too low. That failed our check, as it did no better between like cases than predicting no change. A defect's shift of the barrier had the measured sign in 9 of 9 cases in HSE06, as a median over sites, though 7 of those medians were under 0.1 eV. No formation energy or size of a shift was checked. The members also differ in their sites' own bonding. The cell is neutral, so any charge on the defect comes from the electrodes, whose Fermi level sets it. Every value is for this cell's 8.6 × 10¹³ defects per cm², with no correction to a lone defect. Inside the oxide that density favours smaller charges, lowers a positive defect's levels and raises a negative one's. No value has vibrations or temperature."], "members": [{"member": "4.2 Å inside the electrode from interface 1, where N55 had six Ti", "note": "In HSE06, LAK, r²SCAN and PBEsol the oxide's inner atoms hold a little charge at the Fermi level, in the tails of the electrode's states or in states of their own.", "HSE06": 0.04, "LAK": 0.02, "r²SCAN": 0.02, "PBEsol": 0.01}, {"member": "in the electrode's outer plane at interface 1, where N122 had five Ti and one Ta", "note": "In HSE06, LAK, r²SCAN and PBEsol the oxide's inner atoms hold a little charge at the Fermi level, in the tails of the electrode's states or in states of their own.", "HSE06": -0.21, "LAK": -0.17, "r²SCAN": -0.15, "PBEsol": -0.13}], "agreement": {"margin": 0.02, "all methods": {"on_each_member's_sign": {"agree": 1, "disagree": 0, "too_close_to_tell": 1}, "on_each_pair's_order": {"agree": 1, "disagree": 0}}, "LAK against HSE06": {"on_each_member's_sign": {"agree": 1, "disagree": 0, "too_close_to_tell": 1}, "on_each_pair's_order": {"agree": 1, "disagree": 0}, "mean_difference": 0.01, "mean_absolute_difference_as_percent_of_the_mean_size": 24.0, "mean_absolute_difference_in_changes_between_members_as_percent_of_their_mean_size": 24.0}, "r²SCAN against HSE06": {"on_each_member's_sign": {"agree": 1, "disagree": 0, "too_close_to_tell": 1}, "on_each_pair's_order": {"agree": 1, "disagree": 0}, "mean_difference": 0.02, "mean_absolute_difference_as_percent_of_the_mean_size": 32.0, "mean_absolute_difference_in_changes_between_members_as_percent_of_their_mean_size": 32.0}, "PBEsol against HSE06": {"on_each_member's_sign": {"agree": 1, "disagree": 0, "too_close_to_tell": 1}, "on_each_pair's_order": {"agree": 1, "disagree": 0}, "mean_difference": 0.025, "mean_absolute_difference_as_percent_of_the_mean_size": 44.0, "mean_absolute_difference_in_changes_between_members_as_percent_of_their_mean_size": 44.0}}}]}